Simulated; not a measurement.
{"material": "amorphous GeO₂", "defect": "Rh in place of Ge", "method": "These results are calculated by density functional theory, in the hybrid HSE06 unless a key names another functional. The film is modelled by 6 periodic cells, with no surface, which were chosen from 11 for a low energy and a wide gap. First the learned potential PET-MAD-S 1.6 quenched them from the melt at about 60 K/ps, with springs to keep hot anions from pairing. r²SCAN then aged each by keeping whichever of over 100 local disturbances lowered it, and r²SCAN+rVV10 relaxed it to zero stress. Plain r²SCAN then relaxed its atoms once more. Each site is a random Ge atom of a cell. The film only relaxes about the defect, and isn't melted or annealed with it, so an impurity that was there during growth may be bonded otherwise. Our plane-wave PAW DFT code relaxed each charge at fixed volume and spin, first in r²SCAN (500 eV) from distorted starts and from the neighbouring charges' structures, and then in HSE06 (450 eV) from the best of those, at the k-point (¼, ¼, ¼), with Γ too for the band edges. Spin–orbit coupling and zero-point motion are left out. Charged cells have Kumagai and Oba's correction, and vertical levels that of Gake et al., both in our own code, with the film's dielectric constants from perturbation theory in r²SCAN, at Γ in one to three of its cells.", "known_error": "In our tests, mostly on vacancies, H and main-group guests in oxides and nitrides, a site's thermodynamic level in HSE06 moved by 0.05 eV in VASP at the same structures (root mean square), by 0.2 in a cell four times as large, and by 0.2 with 60% more starts, which moved a mean of six sites by 0.1. Most hardly moved, and a few by 1 eV or more. Those starts moved HSE06's vertical levels by 0.4 eV, and formation energies in both HSE06 and r²SCAN by 0.2, apart from two sites in Si₃N₄. Where we compared them, HSE06's gaps of such cells lay from about 1.5 eV under measured ones (SiO₂ and AlN) to about 1 over (Nb₂O₅), so whether a level near an edge is in a real film's gap isn't settled.", "check_against_measurements": "In HSE06, eleven vertical levels in amorphous oxides were 0.9 eV from measured absorption, photoemission and detrapping energies (root mean square), which misses our bar of 0.6, though an absorption also has the attraction that these leave out. The error in a change was 1.2 eV, against 2.1 for predicting none. HSE06's thermodynamic levels in two silicate glasses failed against redox potentials in melts: under 80% of pairs were in order, and changes were worse than predicting none. A melt compensates each charge and these cells don't, and the errors follow the defect's charge, by about 1 eV for each unit.", "definitions": "A level is the Fermi level at which two relaxed charges are equal in energy, whatever barrier lies between them. A vertical level keeps the atoms of its first charge, and has no attraction between electron and hole. Each method's edges are its own highest filled and lowest empty levels of the same cell with nothing added. They can be tail states, and they and the film's own traps can lie on the miscoordinated atoms that a fast quench leaves. U is the level at which a charge gains an electron less that at which it loses one. It is given only at sites where every carrier is on or beside the defect, and the spin on the Rh changes in both steps with no bond between anions made or broken, so its mean needn't be the difference of the mean levels. A carrier counts as spread if under about half of it lies in a sphere of 15 atoms' volume. So small a cell can't hold a shallow, hydrogen-like state. A state with no unpaired electron is spin-restricted. Each method has its own state of each charge, which is the lowest that it found, except that one with a spread carrier has to be 0.7 eV lower to count, and one with a carrier trapped elsewhere 0.5 eV. Charges that weren't tried can be lower, as the film itself can trap further carriers. A bond is any contact within 0.45 Å of the covalent radii's sum that no third atom bridges at over 80°. Formation energies have the Fermi level at the method's own valence edge, and exchange atoms with fcc Rh and Ge. They leave out what the glass itself gained, where undoing the defect shows a gain. If the Rh held all the change, its formal valence would be the charge plus 4. An atom's spin or share is that in its Voronoi cell.", "charges_tried": ["+1", "0", "−1", "−2"], "charges_left_out_as_too_large_for_the_cell": ["−3"], "site": "5 of 6", "place_angstrom": [1.97, 9.57, 7.82], "bonds_of_the_Ge_that_was_there_in_r2scan": "O at 1.73, O at 1.74, O at 1.75, O at 1.75 Å", "the_host_cells_atoms_by_number_of_bonds_in_r2scan": {"Ge": {"4": 36}, "O": {"2": 72}}, "structure_before_relaxing_made_from_the_r2scan_host": {"lattice_angstrom": [[12.326, -0.205, -0.277], [-0.206, 11.805, -0.128], [-0.279, -0.127, 11.4]], "positions_angstrom": {"Ge1": [4.34, 6.1, 3.84], "Ge2": [3.3, 0.14, 9.24], "Ge3": [2.19, 4.35, 8.9], "Ge4": [5.08, 2.06, 2.57], "Ge5": [4.16, 5.97, 7.0], "Ge6": [8.89, 7.92, 3.61], "Ge7": [11.45, 9.47, 8.55], "Ge8": [5.05, 1.23, 6.77], "Ge9": [4.36, 2.43, 10.8], "Ge10": [7.1, 5.72, 4.65], "Ge11": [6.59, 3.94, 7.17], "Ge12": [1.63, 4.59, 3.51], "Ge13": [11.07, 9.94, 3.8], "Ge14": [8.91, 7.89, 9.43], "Ge15": [0.25, 2.47, 1.56], "Ge16": [8.96, 4.91, 8.85], "Ge17": [4.72, 11.15, 3.91], "Ge18": [4.97, 8.71, 7.75], "Ge19": [1.49, 6.27, 11.2], "Ge20": [6.52, 8.93, 5.05], "Ge21": [4.21, 7.78, 1.2], "Ge22": [-0.07, 11.8, -0.16], "Ge23": [9.91, 2.14, 8.42], "Ge24": [1.78, 11.07, 4.94], "Ge25": [0.57, 1.84, 8.25], "Ge26": [-0.16, 6.57, 2.27], "Ge27": [1.33, 9.04, 0.97], "Ge28": [6.85, 10.15, 9.62], "Ge29": [10.08, 4.5, 0.68], "Ge30": [7.22, 1.48, 10.13], "Ge31": [10.77, -0.15, 6.56], "Ge32": [2.85, 2.35, 4.96], "Ge33": [10.52, 0.23, 1.87], "Ge34": [8.05, 2.21, 1.78], "Ge35": [7.4, 8.48, 0.58], "O36": [3.23, 10.33, 4.32], "O37": [3.37, 3.57, 9.93], "O38": [3.03, 5.42, 2.92], "O39": [0.95, 1.52, 0.26], "O40": [9.11, 6.57, 8.31], "O41": [0.83, 5.72, 1.1], "O42": [0.9, 7.92, 10.92], "O43": [11.26, 3.22, 0.68], "O44": [4.82, 0.31, 2.57], "O45": [10.51, 10.1, 7.22], "O46": [8.13, 7.38, 10.91], "O47": [8.25, 8.95, 4.89], "O48": [11.92, 1.11, 2.44], "O49": [7.26, 4.5, 8.68], "O50": [7.61, 4.64, 5.91], "O51": [4.96, 4.43, 6.87], "O52": [0.27, 5.69, 3.72], "O53": [1.84, 3.76, 5.03], "O54": [7.19, -0.01, 9.24], "O55": [3.48, 6.52, 0.2], "O56": [4.59, 0.12, 8.04], "O57": [5.86, 2.55, 9.88], "O58": [3.05, 9.11, 1.33], "O59": [0.45, 8.76, 8.11], "O60": [2.81, 5.73, 8.04], "O61": [5.49, 0.42, 5.3], "O62": [8.57, 6.21, 3.86], "O63": [5.26, 9.51, 9.26], "O64": [1.95, 0.91, 4.52], "O65": [11.51, 1.82, 9.05], "O66": [6.77, 2.4, 2.94], "O67": [8.04, 8.41, 2.18], "O68": [6.19, 7.2, 5.11], "O69": [1.93, 1.17, 9.05], "O70": [0.47, 10.14, 4.3], "O71": [5.85, 9.59, 6.51], "O72": [3.6, 6.4, 5.4], "O73": [4.69, 7.49, 2.85], "O74": [10.52, 8.55, 9.69], "O75": [5.76, 5.04, 3.75], "O76": [10.76, 0.04, 0.12], "O77": [9.85, 3.79, 7.83], "O78": [0.74, 10.65, 0.89], "O79": [4.7, 2.92, 1.1], "O80": [6.48, 2.19, 7.13], "O81": [3.96, 0.72, 10.73], "O82": [5.35, 7.01, 7.78], "O83": [0.32, 8.25, 2.21], "O84": [8.77, 2.19, 9.74], "O85": [7.5, 10.12, -0.07], "O86": [5.73, 8.04, 0.39], "O87": [-0.04, 0.96, 6.87], "O88": [5.91, 9.89, 3.72], "O89": [9.18, 1.11, 2.51], "O90": [10.6, 8.24, 3.83], "O91": [9.54, 0.94, 7.18], "O92": [7.43, 1.29, 0.43], "O93": [7.95, 9.15, 8.67], "O94": [2.52, 10.31, 9.31], "O95": [3.27, 8.54, 7.31], "O96": [9.59, 4.95, 10.46], "O97": [1.19, 3.42, 7.83], "O98": [1.78, 10.89, 6.68], "O99": [1.07, 5.17, 9.96], "O100": [1.54, 3.29, 2.34], "O101": [10.51, 5.95, 1.6], "O102": [3.54, 2.09, 6.54], "O103": [10.4, 10.38, 2.26], "O104": [-0.26, 11.12, 9.6], "O105": [10.32, 11.2, 4.77], "O106": [8.61, 3.82, 1.36], "O107": [4.12, 2.75, 3.84], "Rh108": [1.97, 9.57, 7.82]}}, "gap_in_hse06_ev": 5.19, "gap_in_r2scan_ev": 3.9, "levels": [{"charges": "+1/0", "above_valence_edge_in_hse06_ev": 1.61, "below_conduction_edge_in_hse06_ev": 3.58, "above_valence_edge_in_r2scan_ev": 1.03}, {"charges": "0/−1", "above_valence_edge_in_hse06_ev": 3.23, "below_conduction_edge_in_hse06_ev": 1.97, "above_valence_edge_in_r2scan_ev": 2.6}, {"charges": "−1/−2", "above_valence_edge_in_hse06_ev": 4.68, "below_conduction_edge_in_hse06_ev": 0.51, "above_valence_edge_in_r2scan_ev": 3.81}], "vertical_levels": [{"from_charge": "+1", "to_charge": "0", "above_valence_edge_in_hse06_ev": 2.99, "below_conduction_edge_in_hse06_ev": 2.2}, {"from_charge": "0", "to_charge": "+1", "above_valence_edge_in_hse06_ev": 0.48, "below_conduction_edge_in_hse06_ev": 4.71}, {"from_charge": "0", "to_charge": "−1", "above_valence_edge_in_hse06_ev": 4.43, "below_conduction_edge_in_hse06_ev": 0.77}, {"from_charge": "−1", "to_charge": "0", "above_valence_edge_in_hse06_ev": 1.95, "below_conduction_edge_in_hse06_ev": 3.24}, {"from_charge": "−1", "to_charge": "−2", "above_valence_edge_in_hse06_ev": 6.2, "below_conduction_edge_in_hse06_ev": -1.01, "notes_on_hse06": ["Here it lies within the conduction band."]}, {"from_charge": "−2", "to_charge": "−1", "above_valence_edge_in_hse06_ev": 3.24, "below_conduction_edge_in_hse06_ev": 1.96}], "u_by_charge_in_hse06_ev": {"0": 1.61, "−1": 1.46}, "states_in_hse06": [{"charge": "+1", "unpaired_electrons": 0, "carriers": "on or beside the defect", "lowest_of_the_charges_tried_at_fermi_levels": "below 1.61 eV", "formation_energy_in_r2scan_ev": 4.22, "correction_included_in_hse06_ev": 0.36, "bonds_of_the_added_Rh": "O at 1.78, O at 1.78, O at 1.79, O at 1.88 Å", "other_minima": [{"uncorrected_energy_over_this_in_hse06_ev": 0.17, "unpaired_electrons": 2}, {"uncorrected_energy_over_this_in_hse06_ev": 0.94, "unpaired_electrons": 4}, {"uncorrected_energy_over_this_in_hse06_ev": 1.14, "unpaired_electrons": 4}, {"uncorrected_energy_over_this_in_hse06_ev": 1.17, "unpaired_electrons": 4}], "unpaired_electrons_tried_in_either_method": [0, 2, 4], "starts": {"HSE06": 9, "r²SCAN": 16}, "largest_force_ev_per_angstrom": 0.017, "relaxed_positions_of_atoms_that_moved_over_0.15_angstrom": {"Ge2": [3.3, 0.09, 9.06], "Ge7": [11.31, 9.63, 8.67], "Ge15": [0.18, 2.61, 1.49], "Ge24": [1.78, 11.17, 4.81], "Ge35": [7.44, 8.61, 0.71], "O40": [9.11, 6.58, 8.5], "O41": [0.93, 5.84, 1.15], "O43": [11.41, 3.46, 0.38], "O45": [10.3, 10.38, 7.49], "O46": [8.18, 7.48, 11.09], "O48": [11.67, 1.42, 2.4], "O59": [0.17, 8.93, 7.91], "O64": [1.82, 0.99, 4.42], "O65": [11.48, 1.68, 9.0], "O67": [8.15, 8.67, 2.27], "O70": [0.45, 10.08, 4.66], "O77": [9.97, 3.91, 8.04], "O78": [0.91, 10.73, 1.0], "O79": [4.66, 2.8, 1.01], "O81": [3.91, 0.63, 10.6], "O89": [8.99, 0.76, 2.44], "O91": [9.55, 1.2, 7.02], "O92": [7.39, 1.47, 0.4], "O94": [2.56, 10.21, 9.03], "O96": [9.04, 4.87, 10.69], "O98": [1.99, 11.08, 6.64], "O102": [3.54, 2.01, 6.41], "O103": [10.74, 10.43, 2.3], "O104": [-0.08, 11.05, 9.74], "O106": [8.93, 3.63, 1.75], "Rh108": [1.8, 9.51, 7.46]}}, {"charge": "0", "unpaired_electrons": 1, "carriers": "on or beside the defect", "lowest_of_the_charges_tried_at_fermi_levels": "above 1.61 eV and below 3.23 eV", "formation_energy_in_r2scan_ev": 5.24, "bonds_of_the_added_Rh": "O at 1.85, O at 1.86, O at 1.88, O at 1.90 Å", "atoms_with_most_spin": [{"atom": "Rh108", "spin": 0.63}, {"atom": "O95", "spin": 0.14, "from_the_added_atom_angstrom": 1.9, "bonds": "Ge at 1.75, Rh at 1.86 Å"}, {"atom": "O98", "spin": 0.11, "from_the_added_atom_angstrom": 1.8, "bonds": "Ge at 1.78, Rh at 1.85 Å"}, {"atom": "O59", "spin": 0.11, "from_the_added_atom_angstrom": 1.9, "bonds": "Ge at 1.74, Rh at 1.88 Å"}], "other_minima": [{"uncorrected_energy_over_this_in_hse06_ev": 0.44, "unpaired_electrons": 3}], "unpaired_electrons_tried_in_either_method": [1, 3, 5], "starts": {"HSE06": 2, "r²SCAN": 14}, "largest_force_ev_per_angstrom": 0.046, "relaxed_positions_of_atoms_that_moved_over_0.15_angstrom": {"Ge2": [3.23, -0.04, 8.99], "Ge4": [5.05, 1.93, 2.45], "Ge7": [11.19, 9.72, 8.61], "Ge9": [4.26, 2.25, 10.65], "Ge14": [8.86, 7.95, 9.6], "Ge15": [0.16, 2.59, 1.49], "Ge16": [8.86, 4.94, 9.0], "Ge23": [9.93, 2.27, 8.33], "Ge31": [10.65, 0.02, 6.54], "Ge35": [7.41, 8.59, 0.72], "O40": [9.13, 6.6, 8.56], "O43": [11.36, 3.43, 0.4], "O44": [4.9, 0.18, 2.5], "O45": [10.08, 10.63, 7.63], "O46": [8.18, 7.47, 11.13], "O47": [8.29, 8.87, 5.02], "O48": [11.66, 1.42, 2.43], "O57": [5.77, 2.45, 9.78], "O59": [-0.1, 9.06, 7.79], "O67": [8.1, 8.64, 2.29], "O69": [1.94, 1.11, 8.9], "O70": [0.49, 10.03, 4.57], "O71": [5.98, 9.58, 6.64], "O74": [10.4, 8.76, 9.81], "O77": [9.97, 3.99, 8.04], "O79": [4.62, 2.7, 0.95], "O81": [3.87, 0.54, 10.52], "O84": [8.73, 2.2, 9.59], "O89": [8.98, 0.78, 2.5], "O91": [9.58, 1.36, 6.87], "O92": [7.49, 1.45, 0.37], "O93": [7.8, 9.07, 8.81], "O94": [2.47, 10.1, 9.03], "O95": [3.39, 8.64, 7.06], "O96": [8.99, 4.83, 10.72], "O98": [1.95, 11.0, 6.68], "O103": [10.69, 10.42, 2.32], "O104": [-0.15, 11.1, 9.71], "O105": [10.27, 11.08, 4.86], "O106": [8.91, 3.64, 1.8], "O107": [4.05, 2.64, 3.68], "Rh108": [1.72, 9.34, 7.46]}}, {"charge": "−1", "unpaired_electrons": 0, "carriers": "on or beside the defect", "lowest_of_the_charges_tried_at_fermi_levels": "above 3.23 eV and below 4.68 eV", "formation_energy_in_r2scan_ev": 7.85, "correction_included_in_hse06_ev": 0.18, "bonds_of_the_added_Rh": "O at 1.91, O at 1.93, O at 1.95, O at 1.97 Å", "other_minima": [{"uncorrected_energy_over_this_in_hse06_ev": 0.21, "unpaired_electrons": 2}, {"uncorrected_energy_over_this_in_hse06_ev": 0.61, "unpaired_electrons": 4}], "unpaired_electrons_tried_in_either_method": [0, 2, 4], "starts": {"HSE06": 3, "r²SCAN": 18}, "largest_force_ev_per_angstrom": 0.013, "relaxed_positions_of_atoms_that_moved_over_0.15_angstrom": {"Ge2": [3.16, -0.17, 8.88], "Ge4": [5.01, 1.89, 2.42], "Ge5": [4.12, 6.23, 7.06], "Ge7": [11.16, 9.8, 8.5], "Ge9": [4.22, 2.14, 10.58], "Ge11": [6.45, 4.03, 7.15], "Ge13": [11.16, 9.88, 3.91], "Ge14": [8.9, 7.98, 9.61], "Ge15": [0.15, 2.56, 1.46], "Ge16": [8.81, 4.95, 9.01], "Ge18": [5.08, 8.71, 7.87], "Ge20": [6.57, 8.93, 5.19], "Ge23": [9.93, 2.32, 8.26], "Ge31": [10.65, 0.06, 6.51], "Ge35": [7.43, 8.58, 0.73], "O37": [3.33, 3.43, 9.82], "O40": [9.13, 6.6, 8.58], "O43": [11.33, 3.4, 0.39], "O44": [4.89, 0.14, 2.5], "O45": [9.98, 10.81, 7.69], "O46": [8.24, 7.51, 11.15], "O47": [8.3, 8.86, 5.05], "O48": [11.67, 1.4, 2.42], "O51": [4.86, 4.61, 6.87], "O56": [4.6, 0.07, 7.88], "O57": [5.77, 2.4, 9.79], "O59": [-0.23, 9.24, 7.58], "O65": [11.47, 1.8, 8.88], "O66": [6.65, 2.35, 2.82], "O67": [8.09, 8.61, 2.32], "O69": [1.94, 1.08, 8.82], "O70": [0.53, 10.0, 4.48], "O71": [5.99, 9.62, 6.66], "O74": [10.42, 8.81, 9.74], "O77": [9.95, 4.05, 8.03], "O79": [4.57, 2.59, 0.89], "O80": [6.39, 2.28, 7.05], "O81": [3.81, 0.45, 10.43], "O82": [5.51, 7.0, 7.88], "O84": [8.73, 2.23, 9.51], "O85": [7.44, 10.2, 0.05], "O89": [8.99, 0.79, 2.53], "O91": [9.6, 1.46, 6.76], "O92": [7.59, 1.43, 0.34], "O93": [7.8, 9.08, 8.83], "O94": [2.48, 9.98, 9.06], "O95": [3.51, 8.31, 7.24], "O96": [8.96, 4.82, 10.73], "O98": [1.99, 10.81, 6.75], "O103": [10.67, 10.41, 2.34], "O105": [10.28, 11.05, 4.87], "O106": [8.9, 3.64, 1.82], "O107": [4.0, 2.6, 3.63], "Rh108": [1.72, 9.07, 7.56]}}, {"charge": "−2", "unpaired_electrons": 1, "carriers": "on or beside the defect", "lowest_of_the_charges_tried_at_fermi_levels": "above 4.68 eV", "formation_energy_in_r2scan_ev": 11.65, "correction_included_in_hse06_ev": 0.85, "bonds_of_the_added_Rh": "O at 1.98, O at 1.98, O at 2.09, O at 2.28 Å", "atoms_with_most_spin": [{"atom": "Rh108", "spin": 0.86}], "other_minima": [{"uncorrected_energy_over_this_in_hse06_ev": 0.08, "unpaired_electrons": 1}, {"uncorrected_energy_over_this_in_hse06_ev": 0.27, "unpaired_electrons": 3}], "unpaired_electrons_tried_in_either_method": [1, 3], "starts": {"HSE06": 3, "r²SCAN": 12}, "largest_force_ev_per_angstrom": 0.021, "relaxed_positions_of_atoms_that_moved_over_0.15_angstrom": {"Ge2": [3.17, -0.27, 8.56], "Ge4": [5.01, 1.78, 2.29], "Ge5": [4.04, 6.35, 7.02], "Ge6": [8.79, 8.12, 3.82], "Ge7": [11.25, 9.69, 8.54], "Ge8": [5.11, 1.33, 6.55], "Ge9": [4.19, 1.97, 10.41], "Ge10": [7.03, 5.83, 4.76], "Ge11": [6.48, 4.12, 7.18], "Ge13": [11.15, 9.94, 4.0], "Ge14": [8.96, 7.96, 9.69], "Ge15": [0.15, 2.56, 1.38], "Ge16": [8.85, 4.92, 9.07], "Ge18": [4.64, 8.86, 8.07], "Ge19": [1.65, 6.28, 11.19], "Ge20": [6.4, 8.92, 5.46], "Ge23": [9.95, 2.29, 8.33], "Ge24": [1.84, 11.1, 5.08], "Ge30": [7.25, 1.45, 9.98], "Ge31": [10.63, 0.04, 6.59], "Ge32": [2.81, 2.28, 4.73], "Ge34": [8.06, 2.05, 1.81], "Ge35": [7.5, 8.69, 0.78], "O37": [3.36, 3.34, 9.68], "O38": [3.12, 5.28, 2.79], "O40": [9.23, 6.57, 8.68], "O41": [0.96, 5.82, 1.12], "O43": [11.36, 3.42, 0.29], "O44": [4.97, 0.02, 2.45], "O45": [10.09, 10.79, 7.8], "O46": [8.29, 7.52, 11.24], "O47": [8.14, 8.91, 5.23], "O48": [11.63, 1.47, 2.34], "O50": [7.63, 4.77, 5.99], "O51": [4.93, 4.76, 6.93], "O53": [1.79, 3.68, 4.84], "O54": [7.38, -0.07, 9.17], "O55": [3.63, 6.56, 0.19], "O56": [4.69, 0.2, 7.77], "O57": [5.78, 2.31, 9.7], "O59": [-0.26, 9.07, 7.59], "O60": [2.66, 5.76, 7.95], "O61": [5.57, 0.52, 5.08], "O62": [8.37, 6.42, 3.83], "O63": [5.29, 9.58, 9.55], "O65": [11.49, 1.7, 8.91], "O66": [6.62, 2.32, 2.72], "O67": [8.15, 8.85, 2.37], "O68": [6.07, 7.18, 5.41], "O69": [1.92, 0.97, 8.8], "O70": [0.5, 10.07, 4.63], "O71": [5.81, 9.63, 6.9], "O72": [3.45, 6.15, 5.33], "O74": [10.49, 8.78, 9.84], "O76": [10.85, -0.08, 0.17], "O77": [10.01, 4.02, 8.12], "O78": [0.91, 10.68, 0.96], "O79": [4.53, 2.4, 0.75], "O80": [6.44, 2.38, 6.95], "O81": [3.8, 0.3, 10.2], "O82": [5.13, 7.14, 8.23], "O84": [8.74, 2.23, 9.58], "O85": [7.62, 10.25, -0.02], "O86": [5.87, 8.14, 0.62], "O88": [5.87, 9.75, 4.0], "O89": [8.99, 0.71, 2.46], "O90": [10.51, 8.31, 4.0], "O91": [9.57, 1.42, 6.86], "O92": [7.56, 1.39, 0.3], "O93": [7.93, 9.03, 8.81], "O94": [2.99, 9.74, 8.68], "O95": [3.49, 8.2, 6.8], "O96": [8.9, 4.8, 10.8], "O98": [2.04, 10.99, 6.78], "O99": [1.23, 5.08, 10.04], "O100": [1.44, 3.34, 2.17], "O102": [3.61, 2.19, 6.27], "O103": [10.79, 10.46, 2.39], "O104": [0.0, 10.95, 9.71], "O105": [10.19, 11.06, 4.94], "O106": [8.97, 3.55, 1.84], "O107": [3.97, 2.52, 3.46], "Rh108": [1.69, 8.8, 7.34]}}]}